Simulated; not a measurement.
{"formula": "Mg3Cu4Ge4", "space_group": "Immm", "property": "optical response and colour of a metal", "method": {"name": "r²SCAN", "program": "dft", "known_error": "In our tests on 21 metals, its reflectance near 633 nm missed the measured one by 4 percentage points in the median, but by 19 to 28 in copper, TiN and AuAl₂, and in an earlier test by 38 in VN."}, "notes": ["The spectrum is that of independent particles, without local fields or spin–orbit coupling. The free electrons' damping isn't calculated, but taken as 0.1 eV. The transitions between bands are smeared by 0.1 eV, and their lifetimes, which would smooth peaks and dips, are left out.", "A reflectance is a flat surface's at normal incidence, and the colour is that of its mirror reflection in daylight. They and ε are means over polarisations. The film is free-standing and has that mean ε, and the sunlight is AM1.5G. The sphere is far smaller than the wavelength, and a value for a range is a mean over photon energy. The dip is the lowest clear local minimum from 390 to 750 nm, and its place is only rough.", "r²SCAN puts the filled d bands of Cu too high, so any transitions from them begin too low, in a true metal by some tenths of an eV.", "The lowest plasmon is taken as the first energy at which ε₁ rises through zero with an ε₂ under 2, or under 5 if that zero is sharp. The strongest peak of energy loss can lie far higher. Over 8 eV ε₁ often grazes zero, so the plasmon can be many eV wide, and another zero could have counted. Its energy hasn't been tested against measurement."], "structure": {"cell": {"a": 4.016, "b": 6.726, "c": 12.995}, "sites": [["Mg", "2a", 0, 0, 0], ["Mg", "4j", 0.5, 0, 0.3755], ["Cu", "8l", 0, 0.3082, 0.3237], ["Ge", "4h", 0, 0.1891, 0.5], ["Ge", "4i", 0, 0, 0.2218]], "relaxed_in": "r²SCAN", "starting_structure": "a calculated one from the Alexandria database"}, "values": {"unscreened_plasma_energy_of_free_electrons_eV": 5.13, "least_unscreened_plasma_energy_over_polarisations_eV": 4.12, "polarisation_of_plasmon_and_onset": "along a", "lowest_plasmon_eV": 15.73, "interband_onset_eV": null, "reflectance_percent": {"450 nm": 52, "550 nm": 51, "633 nm": 51, "650 nm": 52}, "permittivity_at_633_nm": {"ε1": 0.18, "ε2": 19}, "dip_in_reflectance": {"wavelength_nm": 490, "reflectance_percent": 46}, "interband_ε2": {"0.5 eV": 40, "0.75 eV": 37, "1 eV": 34, "1.25 eV": 27, "1.5 eV": 21, "2 eV": 19, "3 eV": 18, "5 eV": 7.0}, "colour_CIELAB": {"L*": 76, "a*": 3, "b*": -2, "C*": 3}, "sunlight_absorbed_by_an_opaque_piece_percent": 40, "daylight_through_a_10_nm_film_percent": 26, "width_of_hyperbolic_range_eV": 0.0, "absorption_of_a_small_sphere_in_water_um2_per_um3": {"400 to 700 nm": 14, "700 to 1350 nm": 5.7}, "mean_interband_ε2_from_800_to_2500_nm": 31}, "ground_state": {"method": "r²SCAN", "program": "dft", "energy_above_hull_meV_per_atom": 58, "magnetic_order": "none"}, "notes_on_the_results": {"notes": ["The free electrons' plasma energy is 5.13 eV (6.3 along a, 4.1 along b and 4.8 along c). The plasmon is given for light polarised along a, where the crystal conducts best. That polarisation's ε₁ first rises through zero at 1.98 eV, but with an ε₂ of 8.3 that is too damped to count as a plasmon. The lowest zero that is sharp, or has little loss, is the plasmon at 15.73 eV.", "Up to 8 eV, the mean ε₂ of the transitions between bands has a local peak of 19 at 2.8 eV. For light polarised along a, the ε₂ of the transitions between bands is already over 1 at 0.3 eV, the lowest energy that is looked at, so no onset is given. A clear window, in which it stays under 1 just above the plasmon, is looked for only where the plasmon lies under 5 eV.", "At 633 nm, by axis, ε is −0.40 + 8.4i along a, 2.2 + 28i along b and −1.3 + 22i along c. Depending on the polarisation, it reflects 40% along a, 58% along b and 56% along c, a contrast of 18 points.", "Between 0.5 and 5 eV, a small sphere of it in water absorbs with its most prominent peak at 2.48 eV, where its cross-section for each volume is 15 μm² per μm³ and ε is −4.8 + 12i for the polarisation that absorbs most. By 5 eV that cross-section has risen further, to 72. The sphere's plasmon needs ε₁ near −3.5 and a small ε₂.", "From 1.00 eV to 3.42 eV, ε₁ is negative for one polarisation and positive for another. But to count as hyperbolic it has to be larger in size than ε₂ in both, and no such range is 0.05 eV wide. Within that stretch it comes nearest at 2.43 eV, where ε is 4.6 + 9.2i along a, 8.4 + 20i along b and −6.7 + 13i along c."]}, "run_times": {"this_property": ["r²SCAN single point with independent-particle optics (11 atoms, 432 k-points, 136 bands, k·p interpolation between the k-points): 2.4 min on 4 vCPUs (AMD EPYC)."]}}